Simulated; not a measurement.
{"formula": "Rb2(OH)Br", "space_group": "P2_1/m", "property": "point defect", "of": {"defect": "F on O's site"}, "method": {"name": "r²SCAN+rVV10 supercell at one k-point, searched from several starting structures in PBEsol, relaxed in VASP, given its energies by single points in our DFT code, corrected for its size, and set against HSE06's band edges", "program": "VASP 6.6.1 for the supercells' structures, with our DFT code for their energies, our DFT code for the band edges and the permittivity, and pydefect 0.10.1 for the correction", "known_error": "Twenty donors' levels were 0.15 eV from measured ones on average, but the seven deeper than 0.1 eV were 0.4 off and the worst 1.4; formation energies were 0.5 eV off for Schottky and Frenkel pairs, nearly all in halides, and a like calculation of neutral oxygen vacancies was 0.8 eV off. All those tests but the oxygen vacancies' had VASP's energies for the supercells, and not our DFT code's. The cells weren't relaxed again in our DFT code, which would usually change the energies only slightly. A capture's relaxation and emission peak are more sensitive to that."}, "notes": ["Charges from +1 to −1 were calculated, in a supercell of 50 atoms whose images lie 10.3 Å apart. There, at one mean-value k-point, away from Γ, VASP relaxed eleven defect structures with PBEsol, and then, with r²SCAN+rVV10, the best at each charge that the defect held. A relaxation stops, often at its first step in the second functional, once it is predicted to gain under 4 meV more in the first or 8 meV in the second, and that gain is counted. One that runs out of steps may have up to 50 meV left. The size correction (after Kumagai and Oba) uses a static permittivity of 4.9 to 6.2 by axis.", "The remaining notes are on the crystal's structure and ground state.", "The gap in r²SCAN+rVV10 is typically 20 to 30% too narrow, by our tests."], "caution": "Some of these results are doubtful; see the notes after them.", "structure": {"cell": {"a": 6.848, "b": 4.43, "c": 8.845, "beta": 108.38}, "sites": [["Rb", "2e", 0.207, 0.25, 0.3831], ["Rb", "2e", 0.2175, 0.25, 0.9643], ["O", "2e", 0.808, 0.25, 0.8291], ["H", "2e", 0.6595, 0.25, 0.7886], ["Br", "2e", 0.6764, 0.25, 0.3016]], "relaxed_in": "r²SCAN+rVV10", "starting_structure": "a calculated one from the Materials Project"}, "values": {"host_band_gap_eV": 5.05, "stable_charges": [1, -1], "transition_levels": [{"charges": "+1/-1", "above_valence_band_eV": 3.69, "below_conduction_band_eV": 1.36}], "formation_energy_with_fermi_level_at_valence_band_top_eV": {"+1": -0.83, "0": 3.12, "-1": 6.55}, "formation_energy_with_fermi_level_in_mid_gap_eV": 1.69, "growth_for_these_energies": {"favours_the_defect": "most", "chemical_potentials_from_elements_at_0_K_eV": {"F": -5.83, "O": -3.66}, "in_equilibrium_with": ["the phases into which the crystal would decompose, in its place", "H₂ gas at 1000 K and 1 bar", "solid RbOH from the Materials Project", "solid RbF from the Materials Project"]}, "capture_of_a_carrier": {"charge_before": -1, "captures": "hole", "zero_phonon_line_eV": 3.43, "relaxation_energy_eV": 1.31, "mean_phonon_energy_meV": 25, "huang_rhys_factor": 52.9, "classical_barrier_to_nonradiative_capture_eV": 0.86, "emission_peak_if_radiative_eV": 2.12, "emission_width_at_300_K_eV": 0.63}}, "ground_state": {"method": "r²SCAN+rVV10", "program": "our DFT code", "energy_above_hull_meV_per_atom": 9, "magnetic_order": "none"}, "notes_on_the_results": {"notes": ["Aligned by the mean electrostatic potential, HSE06's valence-band top lies 0.76 eV below r²SCAN+rVV10's, and its conduction-band bottom 0.30 eV above r²SCAN+rVV10's, whose gap is 3.99 eV with the supercell's settings. Unless it is said below, a deep level stays put while those edges move, so its depth changes by that edge's shift.", "The formation energies and levels are from single points in our DFT code with r²SCAN+rVV10, at the same k-point, on the structures that VASP relaxed: the perfect cell's and the defect's at charges of +1, 0 and −1. The elements' energies are our DFT code's too, as the chemical potentials are. The structures, the spins, the orbitals that decide which states count and the relaxation that follows a capture are VASP's. So are r²SCAN's own gap and band edges above, and the energy by which the perfect crystal traps a carrier, which therefore compares only roughly with the energies here.", "The level (+1/−1) takes more than one electron at once (negative U), and there the charge 0 lies 0.26 eV higher.", "At a charge of +1, it has 1 H at 1.00 Å, where O had 1 H at 0.97 Å, and lies 0.5 Å off the site, and one H atom has moved 0.7 Å away from the defect's site. At a charge of −1, it has 4 Rb at 2.54 to 2.82 Å and 1 H at 2.84 Å, where O had 1 H at 0.97 Å and 2 Rb at 2.68 to 2.91 Å, and lies 1.1 Å off the site, and one H atom has moved 1.2 Å away from the defect's site.", "These energies put the crystal 9 meV per atom above its competing phases of other formulas, which is within the functional's error, so it is taken as level with them, which narrows the chemical potentials' range or fixes them.", "At a charge of −1 the defect can capture a hole from the valence-band top, which frees 3.43 eV. The atoms then move, by 9.2 amu^½ Å in mass-weighted distance, and give 1.31 eV to phonons, so the emission peaks at 2.12 eV. Of that relaxation, 0.39 eV is the correction for the cell's size, mostly for the ions' polarisation beyond it. The motion and its forces are only those within the cell. By the forces that set off that motion, the phonons' mean energy is 25 meV, and so the Huang–Rhys factor is 53. That makes the band 0.42 eV wide at half its height in the cold, and 0.63 eV at 300 K. The two states' parabolas cross 0.86 eV up, which is the classical barrier to capture without light. Any error in HSE06's gap passes into these energies. This capture is at the level (0/−1), 3.43 eV above the valence-band top and 1.62 eV below the conduction-band bottom. That isn't among the levels above, since the state at a charge of 0 misses being stable by 0.26 eV where it comes nearest. In that state, with one unpaired electron and 63% of the atoms' spin on one H, it has 1 H at 1.92 Å and 3 Rb at 2.70 to 2.82 Å, where O had 1 H at 0.97 Å and 3 Rb at 2.68 to 2.88 Å, and lies 0.3 Å off the site, and one H atom has moved 0.8 Å away from the defect's site. Stiff modes rule the phonons' mean energy, so the Huang–Rhys factor is a lower bound. The hole is taken from its band's edge, though by this method it first traps itself in this crystal, by 0.91 eV, which would lower the zero-phonon line by as much. In our tests in GaN, this method's emission peaks were 0.15 to 0.9 eV too low.", "Br₂, F₂, H₂ and O₂ are taken as no richer than at 1000 K and 1 bar, and all else is at 0 K. With the Fermi level less than 0.83 eV above the valence-band top its energy is below zero, so it would form until it had pushed the Fermi level back.", "Only the nearest neighbours are listed, so longer bonds may be left out. HSE06 often makes so wide a gap too narrow, by a few tenths of an eV or, in the widest, by over 2 eV, so levels may lie further from one edge or both than is given, and one just inside the true gap may be missed. The edges' error also passes into the formation energies of charged states, and of those with a shallow or localised carrier."]}, "run_times": {"this_property": ["Our DFT code, r²SCAN single point, 2 runs (10 atoms): 7 s (36 k-points) and 13 s (144 k-points) on 4 vCPUs (AMD EPYC).", "Our DFT code, r²SCAN single point with band energies (10 atoms, 36 k-points, bands at 96 k-points): 9 s on 16 vCPUs (AMD EPYC).", "Our DFT code, r²SCAN single point with band energies (10 atoms, 36 k-points, bands at 37 k-points): 7 s on 4 vCPUs (AMD EPYC).", "Our DFT code, HSE06 single point with band energies (10 atoms, 30 k-points, bands at 3 k-points): 73 s on 16 vCPUs (Intel Xeon).", "Our DFT code, r²SCAN single point with band energies (10 atoms, 80 k-points, bands at 4 k-points): 9 s on 4 vCPUs (Intel Xeon).", "Our DFT code, r²SCAN DFPT Γ-point phonons, permittivity and Born charges with their ground state (10 atoms, 36 k-points, further k-points of its own for the field's response): 23 s on 16 vCPUs (Intel Xeon).", "pydefect, finite-size charge corrections, 11 runs: 2 to 4 s each on 4 vCPUs (AMD EPYC), summing to 31 s.", "Our DFT code, r²SCAN+rVV10 single point, 4 runs (50 atoms, 1 k-point): from 20 s (charged cell) to 93 s on 4 vCPUs (Intel Xeon), summing to 3.0 min.", "Our DFT code, r²SCAN+rVV10 single point with band energies (10 atoms, 80 k-points, bands at 4 k-points): 8 s on 4 vCPUs (Intel Xeon).", "Its runs, timed or not, include those on the perfect crystal, and any on an element, but not those behind its hull of competing phases."]}}